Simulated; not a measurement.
{"material": "amorphous C₅₀Si₃₃N₁₇ at 2.460 g/cm³", "nominal_atomic_percent": {"C": 50.0, "N": 17.0, "Si": 33.0}, "how_its_cells_were_made": "Learned potentials (NEPs) cooled 6 melts of about 100 atoms (starting temperature 3700 to 4200 K) at 8.2 to 33 K/ps, at the stated density. Of several coolings of each, the amorphous one of lowest energy was annealed by the learned potential PET-MAD. The amorphous ones were 6 from NEP89. VASP, in r²SCAN+rVV10 without spin, then relaxed each glass's atoms at 0 K. Springs hindered gas molecules from forming while it was hot. The density is an input. So fast a quench leaves far more dangling bonds than a real film has, and the composition may really crystallise or unmix.", "cell": "Number 6 of 6. One cell's values scatter about the glass's.", "atoms_in_the_cell": {"C": 52, "N": 18, "Si": 34}, "structure": {"method": "A learned potential's quench, last relaxed in r²SCAN+rVV10 by our DFT code.", "cubic_cell_side_angstrom": 10.733, "positions_angstrom": {"C": [[9.72, 4.67, 3.45], [4.23, 8.63, 0.85], [9.84, 4.47, 4.94], [8.22, 3.85, 1.56], [5.36, 0.98, 1.39], [0.88, 8.3, 3.63], [3.98, 5.47, 0.75], [7.28, 9.49, 7.4], [3.55, 5.68, 3.07], [0.91, 0.24, 8.8], [5.07, 2.92, 9.04], [8.7, 2.0, 10.24], [7.98, 4.7, 0.52], [2.26, 6.37, 3.05], [5.88, 1.9, 0.51], [8.61, 0.59, 9.63], [2.72, 4.32, 4.92], [10.2, 6.42, 1.65], [5.16, 0.44, 9.49], [3.45, 0.83, 6.78], [0.33, 4.84, 5.59], [2.41, 2.16, 1.08], [5.47, 8.46, 6.14], [3.82, 4.79, 4.13], [8.2, 8.44, 6.81], [2.18, 1.4, 6.61], [5.44, 1.73, 9.82], [0.46, 7.32, 9.43], [9.1, 7.7, 7.55], [1.29, 8.46, 6.86], [8.8, 3.88, 5.57], [5.03, 5.99, 8.28], [6.96, 7.72, 0.67], [6.98, 9.05, 0.38], [5.94, 9.49, 7.09], [5.42, 0.82, 2.74], [2.1, 7.73, 3.02], [9.81, 0.19, 6.57], [1.43, 4.82, 4.68], [4.44, 1.39, 5.73], [10.66, 5.51, 2.8], [3.82, 5.24, 10.21], [1.14, 5.57, 3.46], [0.38, 5.31, 6.93], [4.45, 5.81, 1.92], [9.93, 10.03, 5.55], [1.5, 8.33, 9.97], [8.65, 4.05, 2.87], [0.39, 0.37, 10.05], [9.87, 1.04, 10.56], [4.17, 6.34, 9.3], [9.92, 9.47, 1.34]], "N": [[8.11, 0.95, 2.16], [5.93, 7.66, 3.29], [5.8, 3.86, 6.36], [10.24, 4.57, 9.72], [10.23, 2.7, 7.72], [6.8, 2.18, 4.39], [7.08, 9.97, 4.41], [2.88, 2.73, 0.19], [2.05, 3.65, 8.51], [0.08, 1.44, 2.63], [2.68, 1.5, 3.76], [4.15, 9.7, 3.67], [2.07, 10.28, 1.71], [3.52, 9.19, 8.62], [7.46, 1.76, 7.06], [7.75, 4.16, 8.31], [6.76, 5.25, 4.21], [8.73, 7.77, 3.81]], "Si": [[6.1, 2.16, 6.02], [9.29, 7.84, 9.38], [7.63, 2.17, 1.02], [10.45, 6.09, 10.53], [5.08, 6.85, 6.64], [4.13, 0.66, 4.03], [8.22, 6.41, 1.15], [8.63, 3.86, 9.75], [2.85, 2.46, 5.25], [0.46, 4.04, 8.33], [8.59, 3.12, 7.18], [0.74, 9.03, 5.25], [5.42, 7.4, 1.66], [0.45, 1.24, 7.37], [1.65, 1.08, 2.46], [5.35, 5.07, 5.17], [7.39, 6.66, 3.36], [8.26, 0.35, 7.73], [5.36, 10.04, 0.28], [4.51, 10.42, 7.96], [1.8, 9.36, 8.38], [5.97, 4.23, 8.11], [0.23, 7.12, 7.49], [5.6, 8.93, 4.36], [10.07, 8.09, 2.61], [7.1, 0.69, 3.51], [3.4, 3.57, 9.43], [8.63, 9.68, 10.61], [0.89, 9.68, 0.49], [3.39, 8.04, 9.91], [8.43, 8.98, 5.01], [3.16, 9.1, 2.31], [9.75, 0.57, 1.73], [7.57, 3.7, 4.26]]}}, "density": {"method": "It's an input.", "g_per_cm3": 2.46}, "pressure": {"method": "The static pressure at that density, in r²SCAN+rVV10 by our DFT code.", "known_error": "It was within 1.5 GPa of VASP's in 19 films. It depends on the quench, and isn't a prediction of a deposited film's stress.", "gpa": -1.4}, "thermal_conductivity": {"method": "Calculated by the harmonic theory of Allen and Feldman, in r²SCAN+rVV10 without spin, by our plane-wave PAW DFT code. That relaxed the cell's atoms again at its volume, to 0.003 eV/Å, and found its force constants by perturbation theory, at 500 eV and the k-point (¼, ¼, ¼). They were interpolated to 4×4×4 wavevectors. The long-ranged forces of the Born charges are left out in this cell, where the filled and empty levels at that k-point, which may be a defect's, lie within 0.5 eV, and the levels there are smeared by 0.05 eV. A mode's diffusivity sums its couplings to the others by the heat flux, and we gave that sum's delta function a Gaussian's standard deviation of 1.8 meV, which is four spacings of the lower half of the modes. The modes have Bose–Einstein statistics, and the structure is frozen at every temperature. Anharmonicity, the long free paths of sound waves, any electrons' heat and a film's interfaces are left out.", "known_error": "It failed its check, and can read far too low. For 17 films of silicon nitride, silicon and carbon at room temperature, it gave a median 0.7 of the measured value, and 0.4 to 1.0 for eight in ten. It told them apart no better than one constant does. Hydrogenated silicon came out at a third of the measured value, and a bulk diamond-like carbon at under a tenth. Three carbon films read 0.8 to 1.5 at room temperature, and 0.4 to 0.9 at 100 K.", "cautions": ["Some of these results are doubtful; see the notes after them."], "at_300_k_w_per_m_k": 1.15, "along_x_y_and_z_at_300_k_w_per_m_k": [1.13, 1.06, 1.27], "by_temperature_w_per_m_k": {"100 K": 0.466, "150 K": 0.732, "200 K": 0.925, "250 K": 1.06, "300 K": 1.15, "400 K": 1.27, "500 K": 1.33, "600 K": 1.37}, "notes_on_the_results": {"cautions": ["In this cell, halving or doubling the Gaussian changes the value at 100 K by 18%."]}}, "run_times": ["r²SCAN+rVV10 relaxation, perturbation theory and Allen–Feldman sums in our DFT code (104 atoms): 511 s on 16 vCPUs (AMD EPYC)."]}